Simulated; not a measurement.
{"series": "recombinative desorption, as the reaction changes (crystal: GaAs; face: (110); cover of the other sites: none; site: two bonded surface atoms; site's atoms: Ga and Sb)", "what_changes": "the reaction", "about": "These values are gathered from the members' own records, and the series may have further members that aren't given here. A pair of members is compared in the methods that have both. The methods disagree on it if two put it in opposite orders, each by more than any stated margin, and it's otherwise too close to tell if one is within that margin. Signs are counted likewise. A percentage is null where the mean size is within the margin. Agreement between methods doesn't show that they're right.", "quantities": [{"quantity": "the barrier from the lowest earlier minimum on the surface to the saddle, in eV", "methods_and_checks": ["Plane-wave PAW DFT on slabs in the DFT code, with no zero-point terms. A learned potential proposed the structures, r²SCAN+rVV10 converged them, and any other method is a single point on those. This sort of step missed our check against measurements. Against 6 measured barriers to the desorption of H₂ from Si, Ge and diamond, and of HCl and HBr from Ge, with zero-point terms added and the lowest of our mechanisms for each, r²SCAN+rVV10 was off by 0.33 eV on average (15% of their mean size), and too high in 4. On the same structures the error was 0.34 eV (15%) in HSE06-D3(BJ), 0.43 eV (19%) in rev-vdW-DF2, 0.49 eV (21%) in RPBE. Of 8 differences over 0.3 eV between those cases, r²SCAN+rVV10 had the right sign in 8, and was off by 0.63 eV (39%) on average. Most of the references rest on desorption peaks with an assumed prefactor, and are uncertain by about 15%. The largest misses, on diamond, are each for one mechanism. RPBE has no dispersion term, so can put a state that dispersion binds, as it does a large adsorbed molecule, far too high. The methods' agreement is therefore also counted without it."], "members": [{"member": "CH₃* + H* → CH₄(g), at two bonded surface atoms (Ga–CH₃ and Sb–H)", "r²SCAN+rVV10": 1.22, "HSE06-D3(BJ)": 1.31, "rev-vdW-DF2": 1.14, "RPBE": 1.17, "ωB97M-V": 1.52}, {"member": "H* + H* → H₂(g), at two bonded surface atoms (Ga–H and Sb–H)", "r²SCAN+rVV10": 1.06, "HSE06-D3(BJ)": 1.14, "rev-vdW-DF2": 0.97, "RPBE": 0.96, "ωB97M-V": 1.34}], "agreement": {"margin": 0.03, "all methods but RPBE": {"on_each_member's_sign": {"agree": 2, "disagree": 0}, "on_each_pair's_order": {"agree": 1, "disagree": 0}}, "all methods": {"on_each_member's_sign": {"agree": 2, "disagree": 0}, "on_each_pair's_order": {"agree": 1, "disagree": 0}}, "HSE06-D3(BJ) against r²SCAN+rVV10": {"on_each_member's_sign": {"agree": 2, "disagree": 0}, "on_each_pair's_order": {"agree": 1, "disagree": 0}, "mean_difference": 0.085, "mean_absolute_difference_as_percent_of_the_mean_size": 7.5, "mean_absolute_difference_in_changes_between_members_as_percent_of_their_mean_size": 6.3}, "rev-vdW-DF2 against r²SCAN+rVV10": {"on_each_member's_sign": {"agree": 2, "disagree": 0}, "on_each_pair's_order": {"agree": 1, "disagree": 0}, "mean_difference": -0.085, "mean_absolute_difference_as_percent_of_the_mean_size": 7.5, "mean_absolute_difference_in_changes_between_members_as_percent_of_their_mean_size": 6.3}, "ωB97M-V against r²SCAN+rVV10": {"on_each_member's_sign": {"agree": 2, "disagree": 0}, "on_each_pair's_order": {"agree": 1, "disagree": 0}, "mean_difference": 0.29, "mean_absolute_difference_as_percent_of_the_mean_size": 25.4, "mean_absolute_difference_in_changes_between_members_as_percent_of_their_mean_size": 12.5}, "RPBE against r²SCAN+rVV10": {"on_each_member's_sign": {"agree": 2, "disagree": 0}, "on_each_pair's_order": {"agree": 1, "disagree": 0}, "mean_difference": -0.075, "mean_absolute_difference_as_percent_of_the_mean_size": 6.6, "mean_absolute_difference_in_changes_between_members_as_percent_of_their_mean_size": 31.3}}}, {"quantity": "the largest rise on the whole way from the reactants to the products, any desorption included, in eV", "methods_and_checks": ["Plane-wave PAW DFT on slabs in the DFT code, with no zero-point terms. A learned potential proposed the structures, r²SCAN+rVV10 converged them, and any other method is a single point on those. This sort of step missed our check against measurements. Against 6 measured barriers to the desorption of H₂ from Si, Ge and diamond, and of HCl and HBr from Ge, with zero-point terms added and the lowest of our mechanisms for each, r²SCAN+rVV10 was off by 0.33 eV on average (15% of their mean size), and too high in 4. On the same structures the error was 0.34 eV (15%) in HSE06-D3(BJ), 0.43 eV (19%) in rev-vdW-DF2, 0.49 eV (21%) in RPBE. Of 8 differences over 0.3 eV between those cases, r²SCAN+rVV10 had the right sign in 8, and was off by 0.63 eV (39%) on average. Most of the references rest on desorption peaks with an assumed prefactor, and are uncertain by about 15%. The largest misses, on diamond, are each for one mechanism. RPBE has no dispersion term, so can put a state that dispersion binds, as it does a large adsorbed molecule, far too high. The methods' agreement is therefore also counted without it."], "members": [{"member": "CH₃* + H* → CH₄(g), at two bonded surface atoms (Ga–CH₃ and Sb–H)", "r²SCAN+rVV10": 1.22, "HSE06-D3(BJ)": 1.31, "rev-vdW-DF2": 1.14, "RPBE": 1.17, "ωB97M-V": 1.52}, {"member": "H* + H* → H₂(g), at two bonded surface atoms (Ga–H and Sb–H)", "r²SCAN+rVV10": 1.06, "HSE06-D3(BJ)": 1.14, "rev-vdW-DF2": 0.97, "RPBE": 0.96, "ωB97M-V": 1.34}], "agreement": {"margin": 0.03, "all methods but RPBE": {"on_each_member's_sign": {"agree": 2, "disagree": 0}, "on_each_pair's_order": {"agree": 1, "disagree": 0}}, "all methods": {"on_each_member's_sign": {"agree": 2, "disagree": 0}, "on_each_pair's_order": {"agree": 1, "disagree": 0}}, "HSE06-D3(BJ) against r²SCAN+rVV10": {"on_each_member's_sign": {"agree": 2, "disagree": 0}, "on_each_pair's_order": {"agree": 1, "disagree": 0}, "mean_difference": 0.085, "mean_absolute_difference_as_percent_of_the_mean_size": 7.5, "mean_absolute_difference_in_changes_between_members_as_percent_of_their_mean_size": 6.3}, "rev-vdW-DF2 against r²SCAN+rVV10": {"on_each_member's_sign": {"agree": 2, "disagree": 0}, "on_each_pair's_order": {"agree": 1, "disagree": 0}, "mean_difference": -0.085, "mean_absolute_difference_as_percent_of_the_mean_size": 7.5, "mean_absolute_difference_in_changes_between_members_as_percent_of_their_mean_size": 6.3}, "ωB97M-V against r²SCAN+rVV10": {"on_each_member's_sign": {"agree": 2, "disagree": 0}, "on_each_pair's_order": {"agree": 1, "disagree": 0}, "mean_difference": 0.29, "mean_absolute_difference_as_percent_of_the_mean_size": 25.4, "mean_absolute_difference_in_changes_between_members_as_percent_of_their_mean_size": 12.5}, "RPBE against r²SCAN+rVV10": {"on_each_member's_sign": {"agree": 2, "disagree": 0}, "on_each_pair's_order": {"agree": 1, "disagree": 0}, "mean_difference": -0.075, "mean_absolute_difference_as_percent_of_the_mean_size": 6.6, "mean_absolute_difference_in_changes_between_members_as_percent_of_their_mean_size": 31.3}}}, {"quantity": "the reaction energy, in eV", "methods_and_checks": ["Plane-wave PAW DFT on slabs in the DFT code, with no zero-point terms. A learned potential proposed the structures, r²SCAN+rVV10 converged them, and any other method is a single point on those. This sort of step missed our check against measurements. Against 6 measured barriers to the desorption of H₂ from Si, Ge and diamond, and of HCl and HBr from Ge, with zero-point terms added and the lowest of our mechanisms for each, r²SCAN+rVV10 was off by 0.33 eV on average (15% of their mean size), and too high in 4. On the same structures the error was 0.34 eV (15%) in HSE06-D3(BJ), 0.43 eV (19%) in rev-vdW-DF2, 0.49 eV (21%) in RPBE. Of 8 differences over 0.3 eV between those cases, r²SCAN+rVV10 had the right sign in 8, and was off by 0.63 eV (39%) on average. Most of the references rest on desorption peaks with an assumed prefactor, and are uncertain by about 15%. The largest misses, on diamond, are each for one mechanism. RPBE has no dispersion term, so can put a state that dispersion binds, as it does a large adsorbed molecule, far too high. The methods' agreement is therefore also counted without it."], "members": [{"member": "CH₃* + H* → CH₄(g), at two bonded surface atoms (Ga–CH₃ and Sb–H)", "r²SCAN+rVV10": -0.45, "HSE06-D3(BJ)": -0.38, "rev-vdW-DF2": -0.58, "RPBE": -0.99, "ωB97M-V": -0.37}, {"member": "H* + H* → H₂(g), at two bonded surface atoms (Ga–H and Sb–H)", "r²SCAN+rVV10": -0.11, "HSE06-D3(BJ)": -0.05, "rev-vdW-DF2": -0.27, "RPBE": -0.45, "ωB97M-V": -0.03}], "agreement": {"margin": 0.03, "all methods but RPBE": {"on_each_member's_sign": {"agree": 1, "disagree": 0, "too_close_to_tell": 1}, "on_each_pair's_order": {"agree": 1, "disagree": 0}}, "all methods": {"on_each_member's_sign": {"agree": 1, "disagree": 0, "too_close_to_tell": 1}, "on_each_pair's_order": {"agree": 1, "disagree": 0}}, "HSE06-D3(BJ) against r²SCAN+rVV10": {"on_each_member's_sign": {"agree": 2, "disagree": 0}, "on_each_pair's_order": {"agree": 1, "disagree": 0}, "mean_difference": 0.065, "mean_absolute_difference_as_percent_of_the_mean_size": 23.2, "mean_absolute_difference_in_changes_between_members_as_percent_of_their_mean_size": 2.9}, "rev-vdW-DF2 against r²SCAN+rVV10": {"on_each_member's_sign": {"agree": 2, "disagree": 0}, "on_each_pair's_order": {"agree": 1, "disagree": 0}, "mean_difference": -0.145, "mean_absolute_difference_as_percent_of_the_mean_size": 51.8, "mean_absolute_difference_in_changes_between_members_as_percent_of_their_mean_size": 8.8}, "ωB97M-V against r²SCAN+rVV10": {"on_each_member's_sign": {"agree": 1, "disagree": 0, "too_close_to_tell": 1}, "on_each_pair's_order": {"agree": 1, "disagree": 0}, "mean_difference": 0.08, "mean_absolute_difference_as_percent_of_the_mean_size": 28.6, "mean_absolute_difference_in_changes_between_members_as_percent_of_their_mean_size": 0.0}, "RPBE against r²SCAN+rVV10": {"on_each_member's_sign": {"agree": 2, "disagree": 0}, "on_each_pair's_order": {"agree": 1, "disagree": 0}, "mean_difference": -0.44, "mean_absolute_difference_as_percent_of_the_mean_size": 157.1, "mean_absolute_difference_in_changes_between_members_as_percent_of_their_mean_size": 58.8}}}]}